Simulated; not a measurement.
{"formula": "SrZrO2S", "space_group": "P4mm", "property": "effective masses", "method": {"name": "r²SCAN without spin–orbit coupling or phonons, as the bare bands' conductivity masses, averaged over each edge's carriers at 300 K", "program": "The DFT code and BoltzTraP2 26.3.1", "known_error": "In our tests against HSE06 with spin–orbit coupling, r²SCAN's mean masses were 8% off for the electrons of 12 semiconductors and 13% off for the holes of nine, which were mostly too light."}, "notes": ["A carrier's mass is the harmonic mean over directions.", "The distance to the next band is the least at one k-point, among the states within 0.1 eV of the edge.", "Coordinates of k are in the reciprocal axes of the conventional cell.", "The remaining notes are on the crystal's structure and ground state.", "The gap in r²SCAN is typically 20 to 30% too narrow, by our tests."], "values": {"electron_mass_mₑ": 0.55, "electron_masses_by_direction_mₑ": {"in the ab plane": 1.9, "along c": 0.23}, "electron_density_of_states_mass_mₑ": 2.2, "effective_density_of_conduction_states_at_300_K_per_cm3": 8e+19, "conduction_bottom_at": "near k = (0.38, 0.38, 0)", "distance_to_the_next_conduction_band_eV": 0.83, "hole_mass_mₑ": 1.3, "hole_masses_by_direction_mₑ": {"in the ab plane": 0.99, "along c": 3.4}, "hole_density_of_states_mass_mₑ": 3.1, "effective_density_of_valence_states_at_300_K_per_cm3": 1.4e+20, "valence_top_at": "Z", "distance_to_the_next_valence_band_eV": 0.0}, "structure": {"cell": {"a": 3.989, "c": 5.814}, "sites": [["Sr", "1a", 0, 0, 0], ["Zr", "1b", 0.5, 0.5, 0.3731], ["O", "2c", 0.5, 0, 0.2762], ["S", "1b", 0.5, 0.5, 0.796]], "relaxed_in": "r²SCAN", "starting_structure": "a calculated one from the Alexandria database"}, "ground_state": {"method": "r²SCAN", "program": "dft", "energy_above_hull_meV_per_atom": 103, "magnetic_order": "none"}, "notes_on_the_results": {"notes": ["Two bands meet at the valence top, to within 5 meV."]}, "run_times": {"this_property": ["r²SCAN single point with band energies, 7 runs (5 atoms, 96 k-points): from 5 s (bands at 1 k-point) to 15 s (bands at 320 k-points) on 4 vCPUs (AMD EPYC), summing to 71 s.", "BoltzTraP2, band interpolation and Boltzmann transport (5 atoms, 3 bands, 804 irreducible k-points): 45 s on 4 vCPUs (Intel Xeon).", "Together these used 7.7 vCPU-minutes."]}}